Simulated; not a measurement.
{"formula": "NaFe3(SO4)2(OH)6", "space_group": "C2", "property": "band gap and magnetic moments under pressure", "method": {"name": "r²SCAN+U (U = 2.5 eV on Fe), from cells of slightly less and more volume with the shape and atoms relaxed, at 0 K", "program": "dft", "known_error": "In our tests of r²SCAN on nine mostly stiff crystals without moments, the gap's dE/d ln V was on average 1.0 eV from the measured one and its dE/dP 7 meV per GPa, though a soft crystal's error per GPa can be many times that, and those tests say nothing of a magnet's slopes."}, "notes": ["The remaining notes are on the crystal's structure and ground state.", "In our tests on oxides, the gap in r²SCAN with a U missed measured ones by 0.5 eV on average, and was about as often too wide as too narrow.", "r²SCAN+U can choose the wrong magnetic order, or give one to a crystal that really has none."], "caution": "The crystal's structure or ground state is in some doubt; see the notes after the results.", "structure": {"cell": {"a": 11.782, "b": 7.344, "c": 6.936, "beta": 121.2}, "sites": [["Na", "2a", 0, 0, 0], ["Fe", "2b", 0, 0.9812, 0.5], ["Fe", "4c", 0.249, 0.7322, 0.9998], ["H", "4c", 0.012, 0.688, 0.6936], ["H", "4c", 0.0126, 0.2781, 0.6919], ["H", "4c", 0.1931, 0.4824, 0.7183], ["S", "4c", 0.1868, 0.4819, 0.3141], ["O", "4c", 0.069, 0.1704, 0.7434], ["O", "4c", 0.07, 0.7944, 0.7421], ["O", "4c", 0.098, 0.4828, 0.4036], ["O", "4c", 0.1613, 0.3165, 0.1744], ["O", "4c", 0.1615, 0.6471, 0.1742], ["O", "4c", 0.1734, 0.9818, 0.4955], ["O", "4c", 0.2426, 0.4826, 0.8827]], "relaxed_in": "r²SCAN+U (U = 2.5 eV on Fe)", "starting_structure": "a measured one from the Crystallography Open Database"}, "values": {"gap_slope_with_pressure_meV_per_GPa": -20.4, "gap_slope_with_log_volume_eV": 1.14, "least_direct_gap_slope_with_log_volume_eV": 1.15, "log_moment_slope_with_log_volume": 0.03, "hydrostatic_bulk_modulus_GPa": 55.6}, "ground_state": {"method": "r²SCAN+U", "program": "dft", "energy_above_hull_meV_per_atom": 0, "band_gap_eV": 2.56, "magnetic_order": "antiferromagnetic"}, "notes_on_the_results": {"notes": ["With 2% less and more volume (steps of 0.02 in ln V), and the shape and atoms relaxed, in the same magnetic order, the pressure changes by +1.21 and −1.01 GPa, which is a bulk modulus of 55.6 GPa. Each 1% of volume changes a by 0.57%, b by 0.19% and c by 0.47%, and the angles too.", "The r²SCAN+U gap changes by −22 meV when squeezed and by +23 meV when stretched, so dE/d ln V is 1.14 eV and dE/dP is −20.4 meV per GPa.", "The least direct gap changes by −22 meV when squeezed and by +24 meV when stretched, so its dE/d ln V is 1.15 eV and its dE/dP is −20.6 meV per GPa.", "The integral of the spin density's size, which is 0.55 μB per atom, changes by −0.07% when squeezed and by +0.06% when stretched, so d ln m/d ln V is 0.03.", "The remaining notes are on the crystal's structure and ground state.", "The crystal's relaxation began in space group R-3m with 26 atoms in the primitive cell, and didn't keep that symmetry.", "In rougher runs, whose k-points may differ, another magnetic order has nearly the lowest one's energy, and a gap in r²SCAN+U that is about 0.3 eV narrower.", "A non-collinear magnetic order, of which none was calculated, is likely to be lower."]}, "run_times": {"this_property": ["r²SCAN+U relaxation in a fixed cell, 7 runs (52 atoms, 90 k-points, spin-polarised): from 1.7 min (2 steps) to 3.2 min (5 steps) on 16 vCPUs (AMD EPYC), summing to 19 min.", "r²SCAN+U single point with band energies, 3 runs (52 atoms, 90 k-points, spin-polarised): from 1.8 min to 1.9 min (both of those: bands at 42 k-points) on 16 vCPUs (AMD EPYC), summing to 5.5 min.", "Together these used 6.5 vCPU-hours."]}}